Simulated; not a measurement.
{"formula": "CsEuCl3", "space_group": "Pm-3m", "property": "surface energy and band edges", "of": {"face": "(1 1 0)", "termination": "half a plane of Cl, with CsEuCl at 1.97 Å beneath it as cut"}, "method": {"name": "r²SCAN+rVV10 on a slab", "program": "dft"}, "notes": ["The cut leaves half of one plane on each side, and a face that ends in a whole plane can have very different values.", "The cut breaks 13.6 Cs–Cl (3.95 Å) and 4.5 Eu–Cl (2.79 Å) bonds per nm², for the two new faces together.", "The slab is bare and stoichiometric. A learned potential (PET-OMat) chose its cut and starting positions, from which r²SCAN+rVV10 relaxed it, with its middle held.", "The remaining notes are on the crystal's structure and ground state.", "A real form can lie above another if it is made at high pressure or temperature. DFT can also misrank two forms, as r²SCAN puts rutile above anatase, and hcp Co above bcc.", "r²SCAN can make the volume of a compound of divalent Eu 5% too small.", "r²SCAN puts europium's filled 4f states too high, so the real gap may be much wider than r²SCAN's.", "r²SCAN+rVV10 can choose the wrong magnetic order, or give one to a crystal that really has none."], "caution": "Some of these results are doubtful; see the notes after them.", "values": {"surface_energy_J_per_m2": null, "ionisation_energy_eV": null, "electron_affinity_eV": null}, "structure": {"cell": {"a": 5.58}, "sites": [["Cs", "1a", 0, 0, 0], ["Eu", "1b", 0.5, 0.5, 0.5], ["Cl", "3c", 0, 0.5, 0.5]], "relaxed_in": "r²SCAN+rVV10", "starting_structure": "a calculated one from the Materials Project", "slab": {"atoms": 20, "thickness_A": 15.8, "surface_cell": {"a": 5.58, "b": 7.89, "gamma": 90.0}}}, "ground_state": {"method": "r²SCAN+rVV10", "program": "dft", "energy_above_hull_meV_per_atom": 17, "magnetic_order": "ferromagnetic"}, "notes_on_the_results": {"notes": ["More than 3.5 Å below the face, neighbouring atoms move 0.5 Å against each other as the slab relaxes, so it may no longer be a piece of this crystal. So its figures are unreliable, and none is given as a value.", "The remaining notes are on the crystal's structure and ground state.", "Another structure of this formula, one from the Materials Project in space group Pnma, lies 13 meV per atom below the crystal."], "on_the_method": {"known_error": "None applies, since it gives no value."}}, "run_times": {"this_property": ["The learned potential PET-OMat, first guess at the structure, which DFT may not use (5 atoms): 9 s on 4 vCPUs (AMD EPYC).", "The learned potential PET-OMat, screening and relaxations of candidate slabs, 3 runs (at most 96 atoms): from 51 s (1 face) to 2.4 min (7 faces) on 16 vCPUs (AMD EPYC), summing to 4.3 min.", "r²SCAN+rVV10 single point, 15 runs (spin-polarised): from 11 s (20 atoms, 16 k-points, cell with vacuum) to 5.3 min (40 atoms, 50 k-points, cell with vacuum) on 16 vCPUs (AMD EPYC), summing to 23 min.", "r²SCAN+rVV10 single point, 8 runs (spin-polarised): from 11 s (5 atoms, 80 k-points) to 97 s (5 atoms, 1,300 k-points) on 4 vCPUs (AMD EPYC), summing to 4.2 min.", "r²SCAN+rVV10 relaxation in a fixed cell, 10 runs (spin-polarised, cell with vacuum): from 21 s (15 atoms, 9 k-points, 5 steps) to 8.4 min (80 atoms, 4 k-points, 11 steps) on 16 vCPUs (AMD EPYC), summing to 20 min.", "r²SCAN+rVV10 single point with band energies, 4 runs (spin-polarised, cell with vacuum): from 42 s (20 atoms, 36 k-points, bands at 17 k-points) to 9.7 min (80 atoms, 9 k-points, bands at 12 k-points) on 16 vCPUs (AMD EPYC), summing to 17 min.", "r²SCAN+rVV10 single point with band energies (5 atoms, 54 k-points, bands at 1 k-point, spin-polarised): 9 s on 4 vCPUs (AMD EPYC).", "HSE06 single point, 2 runs (spin-polarised): 12 s (5 atoms, 54 k-points) and 61 s (15 atoms, 9 k-points, cell with vacuum) on 16 vCPUs (AMD EPYC).", "Together these used 18 vCPU-hours.", "These runs were for 6 cuts of its faces together."]}}